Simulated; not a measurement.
{"material": "amorphous Ba₀.₆Al₀.₄O₀.₇₃N₀.₃₁ on GaN", "family": "amorphous insulators on GaN and silicon carbide", "design": {"channel": "GaN", "host": "Ba", "guest": "Al", "share": 0.4, "nitrogen": 0.3}, "what": "one periodic stack of amorphous Ba₀.₆Al₀.₄O₀.₇₃N₀.₃₁ and GaN(0001), with two interfaces", "formula": "Al22Ba33Ga120H18N140O45", "method": "Quenched from the melt with the learned potential PET-MAD, and partly relaxed in r²SCAN with the channel's inner planes held. The barriers use this stack's line-up, HSE06 edges for the channel, and dielectric-dependent PBE0 edges for the vibrating glass. The channel is two mirrored halves, whose backs are capped with hydrogen and face each other across a gap.", "check_against_measurements": {"summary": "Barriers for holes were compared with 18 photoemission values from three groups, mostly of simple oxides on GaN. A change of insulator within one group's values was 0.63 eV off, against 1.03 eV for predicting no change, but among the metal oxides alone it was hardly better than predicting no change. Barriers for electrons failed the same check (1.6 eV off, no better than no change), and oxynitrides, the interface's own dipole and the other properties are unchecked.", "properties": {"barrier for holes": {"bar": "missed, with an error in a change of 0.63 eV, where 0.5 was allowed and predicting no change gives 1.03", "least_change_taken_as_resolved": "0.65 eV"}}, "failed": {"barrier for electrons": "an error in a change of 1.63 eV, against a bar of 0.50 and 1.60 for predicting no change"}}, "known_limit": "Against 12 measured cases on GaN and SiC, ten of this method's conduction edges were within about 0.8 eV, as often high as low. MgO's was about 3 eV too low, and that of an oxide of Al and Ti 1.5 eV too high. So a change in the barrier for electrons between insulators was no better than predicting none.", "caveats": ["By our own rule, a cell is partly crystallised if its cations' strongest Bragg peak is over half a perfect crystal's. Glassy ones have 0.15 to 0.4 of it, and some lie between.", "The hybrid's gaps of these glasses can miss those of real films by about 2 eV either way. Silica's is 9.9 eV against a measured 8.9 (Afanas'ev and Stesmans, 2000), and MgO's barriers on GaN are 2.3 eV for holes and 0.1 for electrons, against a measured 1.2 and 2.8 (Supardan and colleagues, 2019)."], "quench_ps": 13.8, "partly_crystallised": false, "strongest_bragg_peak_of_the_cations": 0.159, "barriers_ev": {"electrons": 0.931, "holes": -1.115}, "r2scan_gap_at_one_k_point_ev": 0.428, "largest_force_left_ev_angstrom": 0.118, "structure_from_learned_potential": {"lattice_angstrom": [[9.567, 5.524, 0.0], [-9.567, 5.524, 0.0], [0.0, 0.0, 53.006]], "sites_fractional": [["Ga", 0.0007, 0.507, 0.532], ["Ga", 0.1684, 0.8331, 0.5177], ["Ga", 0.0061, 0.0035, 0.5308], ["Ga", 0.1727, 0.3356, 0.5318], ["Ga", 0.3477, 0.6703, 0.5324], ["Ga", 0.3319, 0.1713, 0.5294], ["Ga", 0.5014, 0.506, 0.5194], ["Ga", 0.672, 0.8421, 0.5336], ["Ga", 0.4936, 0.9954, 0.5321], ["Ga", 0.6705, 0.3366, 0.5316], ["Ga", 0.8279, 0.6656, 0.5319], ["Ga", 0.8351, 0.1661, 0.5229], ["N", 0.1738, 0.6661, 0.5177], ["N", 0.336, 0.0056, 0.5166], ["N", 0.1686, 0.1707, 0.517], ["N", 0.331, 0.501, 0.5161], ["N", 0.5065, 0.8405, 0.5178], ["N", 0.5042, 0.3364, 0.5172], ["N", 0.668, 0.676, 0.5167], ["N", 0.8377, 0.0007, 0.5168], ["N", 0.6646, 0.166, 0.5186], ["N", 0.8325, 0.5006, 0.5182], ["N", 0.9979, 0.8301, 0.5163], ["N", 0.0033, 0.3384, 0.519], ["Ga", 0.1677, 0.6621, 0.4799], ["Ga", 0.3377, 0.0041, 0.4792], ["Ga", 0.1663, 0.1671, 0.4807], ["Ga", 0.3299, 0.5001, 0.4794], ["Ga", 0.5015, 0.8342, 0.4815], ["Ga", 0.501, 0.3314, 0.4796], ["Ga", 0.6704, 0.6717, 0.4798], ["Ga", 0.8331, 0.9976, 0.48], ["Ga", 0.6646, 0.1663, 0.4805], ["Ga", 0.8332, 0.5004, 0.4814], ["Ga", 0.9958, 0.833, 0.4795], ["Ga", 0.0025, 0.3357, 0.4806], ["N", 0.0, 0.5, 0.4683], ["N", 0.1667, 0.8333, 0.4683], ["N", 0.0, 0.0, 0.4683], ["N", 0.1667, 0.3333, 0.4683], ["N", 0.3333, 0.6667, 0.4683], ["N", 0.3333, 0.1667, 0.4683], ["N", 0.5, 0.5, 0.4683], ["N", 0.6667, 0.8333, 0.4683], ["N", 0.5, 0.0, 0.4683], ["N", 0.6667, 0.3333, 0.4683], ["N", 0.8333, 0.6667, 0.4683], ["N", 0.8333, 0.1667, 0.4683], ["Ga", 0.0, 0.5, 0.4313], ["Ga", 0.1667, 0.8333, 0.4313], ["Ga", 0.0, 0.0, 0.4313], ["Ga", 0.1667, 0.3333, 0.4313], ["Ga", 0.3333, 0.6667, 0.4313], ["Ga", 0.3333, 0.1667, 0.4313], ["Ga", 0.5, 0.5, 0.4313], ["Ga", 0.6667, 0.8333, 0.4313], ["Ga", 0.5, 0.0, 0.4313], ["Ga", 0.6667, 0.3333, 0.4313], ["Ga", 0.8333, 0.6667, 0.4313], ["Ga", 0.8333, 0.1667, 0.4313], ["N", 0.1667, 0.6667, 0.4193], ["N", 0.3333, 1.0, 0.4193], ["N", 0.1667, 0.1667, 0.4193], ["N", 0.3333, 0.5, 0.4193], ["N", 0.5, 0.8333, 0.4193], ["N", 0.5, 0.3333, 0.4193], ["N", 0.6667, 0.6667, 0.4193], ["N", 0.8333, 1.0, 0.4193], ["N", 0.6667, 0.1667, 0.4193], ["N", 0.8333, 0.5, 0.4193], ["N", 0.0, 0.8333, 0.4193], ["N", 1.0, 0.3333, 0.4193], ["Ga", 0.1667, 0.6667, 0.3823], ["Ga", 0.3333, 1.0, 0.3823], ["Ga", 0.1667, 0.1667, 0.3823], ["Ga", 0.3333, 0.5, 0.3823], ["Ga", 0.5, 0.8333, 0.3823], ["Ga", 0.5, 0.3333, 0.3823], ["Ga", 0.6667, 0.6667, 0.3823], ["Ga", 0.8333, 1.0, 0.3823], ["Ga", 0.6667, 0.1667, 0.3823], ["Ga", 0.8333, 0.5, 0.3823], ["Ga", 0.0, 0.8333, 0.3823], ["Ga", 1.0, 0.3333, 0.3823], ["N", 0.0, 0.5, 0.3703], ["N", 0.1667, 0.8333, 0.3703], ["N", 0.0, 0.0, 0.3703], ["N", 0.1667, 0.3333, 0.3703], ["N", 0.3333, 0.6667, 0.3703], ["N", 0.3333, 0.1667, 0.3703], ["N", 0.5, 0.5, 0.3703], ["N", 0.6667, 0.8333, 0.3703], ["N", 0.5, 0.0, 0.3703], ["N", 0.6667, 0.3333, 0.3703], ["N", 0.8333, 0.6667, 0.3703], ["N", 0.8333, 0.1667, 0.3703], ["Ga", 0.0, 0.5, 0.3333], ["Ga", 0.1667, 0.8333, 0.3333], ["Ga", 0.0, 0.0, 0.3333], ["Ga", 0.1667, 0.3333, 0.3333], ["Ga", 0.3333, 0.6667, 0.3333], ["Ga", 0.3333, 0.1667, 0.3333], ["Ga", 0.5, 0.5, 0.3333], ["Ga", 0.6667, 0.8333, 0.3333], ["Ga", 0.5, 0.0, 0.3333], ["Ga", 0.6667, 0.3333, 0.3333], ["Ga", 0.8333, 0.6667, 0.3333], ["Ga", 0.8333, 0.1667, 0.3333], ["N", 0.1667, 0.6667, 0.3213], ["N", 0.3333, 1.0, 0.3213], ["N", 0.1667, 0.1667, 0.3213], ["N", 0.3333, 0.5, 0.3213], ["N", 0.5, 0.8333, 0.3213], ["N", 0.5, 0.3333, 0.3213], ["N", 0.6667, 0.6667, 0.3213], ["N", 0.8333, 1.0, 0.3213], ["N", 0.6667, 0.1667, 0.3213], ["N", 0.8333, 0.5, 0.3213], ["N", 0.0, 0.8333, 0.3213], ["N", 1.0, 0.3333, 0.3213], ["H", 0.3333, 1.0, 0.302], ["H", 0.1667, 0.1667, 0.302], ["H", 0.3333, 0.5, 0.302], ["H", 0.5, 0.8333, 0.302], ["H", 0.6667, 0.6667, 0.302], ["H", 0.6667, 0.1667, 0.302], ["H", 0.8333, 0.5, 0.302], ["H", 0.0, 0.8333, 0.302], ["H", 1.0, 0.3333, 0.302], ["Ga", 0.9971, 0.5012, 0.9984], ["Ga", 0.1717, 0.8357, 0.9994], ["Ga", 0.0068, 0.0013, 0.9958], ["Ga", 0.1665, 0.3318, 0.9996], ["Ga", 0.3303, 0.6646, 0.0009], ["Ga", 0.3385, 0.1681, 0.0009], ["Ga", 0.4992, 0.5021, 0.9991], ["Ga", 0.6653, 0.8335, 0.0059], ["Ga", 0.503, 0.0028, 0.9969], ["Ga", 0.667, 0.3366, 0.0014], ["Ga", 0.8344, 0.6682, 0.0], ["Ga", 0.8291, 0.1675, 0.0052], ["N", 0.1656, 0.6658, 0.0123], ["N", 0.337, 0.9998, 0.0121], ["N", 0.167, 0.1656, 0.0113], ["N", 0.3318, 0.4994, 0.0124], ["N", 0.4981, 0.8333, 0.0115], ["N", 0.5022, 0.3397, 0.0126], ["N", 0.6669, 0.6677, 0.0123], ["N", 0.8364, 0.0012, 0.0106], ["N", 0.6657, 0.1694, 0.0133], ["N", 0.8333, 0.502, 0.0127], ["N", 0.0022, 0.8358, 0.0109], ["N", 0.9992, 0.3332, 0.0114], ["Ga", 0.166, 0.6667, 0.0488], ["Ga", 0.3336, 0.9996, 0.0486], ["Ga", 0.1668, 0.1662, 0.0483], ["Ga", 0.3334, 0.4998, 0.049], ["Ga", 0.4977, 0.8338, 0.0493], ["Ga", 0.5001, 0.3343, 0.0492], ["Ga", 0.6666, 0.6644, 0.0496], ["Ga", 0.8361, 0.0006, 0.0497], ["Ga", 0.6648, 0.1668, 0.0499], ["Ga", 0.8339, 0.5002, 0.0491], ["Ga", 0.001, 0.834, 0.0481], ["Ga", 0.0019, 0.3357, 0.0491], ["N", 0.0, 0.5, 0.0611], ["N", 0.1667, 0.8333, 0.0611], ["N", 0.0, 0.0, 0.0611], ["N", 0.1667, 0.3333, 0.0611], ["N", 0.3333, 0.6667, 0.0611], ["N", 0.3333, 0.1667, 0.0611], ["N", 0.5, 0.5, 0.0611], ["N", 0.6667, 0.8333, 0.0611], ["N", 0.5, 0.0, 0.0611], ["N", 0.6667, 0.3333, 0.0611], ["N", 0.8333, 0.6667, 0.0611], ["N", 0.8333, 0.1667, 0.0611], ["Ga", 0.0, 0.5, 0.098], ["Ga", 0.1667, 0.8333, 0.098], ["Ga", 0.0, 0.0, 0.098], ["Ga", 0.1667, 0.3333, 0.098], ["Ga", 0.3333, 0.6667, 0.098], ["Ga", 0.3333, 0.1667, 0.098], ["Ga", 0.5, 0.5, 0.098], ["Ga", 0.6667, 0.8333, 0.098], ["Ga", 0.5, 0.0, 0.098], ["Ga", 0.6667, 0.3333, 0.098], ["Ga", 0.8333, 0.6667, 0.098], ["Ga", 0.8333, 0.1667, 0.098], ["N", 0.1667, 0.6667, 0.1101], ["N", 0.3333, 1.0, 0.1101], ["N", 0.1667, 0.1667, 0.1101], ["N", 0.3333, 0.5, 0.1101], ["N", 0.5, 0.8333, 0.1101], ["N", 0.5, 0.3333, 0.1101], ["N", 0.6667, 0.6667, 0.1101], ["N", 0.8333, 1.0, 0.1101], ["N", 0.6667, 0.1667, 0.1101], ["N", 0.8333, 0.5, 0.1101], ["N", 0.0, 0.8333, 0.1101], ["N", 1.0, 0.3333, 0.1101], ["Ga", 0.1667, 0.6667, 0.147], ["Ga", 0.3333, 1.0, 0.147], ["Ga", 0.1667, 0.1667, 0.147], ["Ga", 0.3333, 0.5, 0.147], ["Ga", 0.5, 0.8333, 0.147], ["Ga", 0.5, 0.3333, 0.147], ["Ga", 0.6667, 0.6667, 0.147], ["Ga", 0.8333, 1.0, 0.147], ["Ga", 0.6667, 0.1667, 0.147], ["Ga", 0.8333, 0.5, 0.147], ["Ga", 0.0, 0.8333, 0.147], ["Ga", 1.0, 0.3333, 0.147], ["N", 0.0, 0.5, 0.1591], ["N", 0.1667, 0.8333, 0.1591], ["N", 0.0, 0.0, 0.1591], ["N", 0.1667, 0.3333, 0.1591], ["N", 0.3333, 0.6667, 0.1591], ["N", 0.3333, 0.1667, 0.1591], ["N", 0.5, 0.5, 0.1591], ["N", 0.6667, 0.8333, 0.1591], ["N", 0.5, 0.0, 0.1591], ["N", 0.6667, 0.3333, 0.1591], ["N", 0.8333, 0.6667, 0.1591], ["N", 0.8333, 0.1667, 0.1591], ["Ga", 0.0, 0.5, 0.196], ["Ga", 0.1667, 0.8333, 0.196], ["Ga", 0.0, 0.0, 0.196], ["Ga", 0.1667, 0.3333, 0.196], ["Ga", 0.3333, 0.6667, 0.196], ["Ga", 0.3333, 0.1667, 0.196], ["Ga", 0.5, 0.5, 0.196], ["Ga", 0.6667, 0.8333, 0.196], ["Ga", 0.5, 0.0, 0.196], ["Ga", 0.6667, 0.3333, 0.196], ["Ga", 0.8333, 0.6667, 0.196], ["Ga", 0.8333, 0.1667, 0.196], ["N", 0.1667, 0.6667, 0.2081], ["N", 0.3333, 1.0, 0.2081], ["N", 0.1667, 0.1667, 0.2081], ["N", 0.3333, 0.5, 0.2081], ["N", 0.5, 0.8333, 0.2081], ["N", 0.5, 0.3333, 0.2081], ["N", 0.6667, 0.6667, 0.2081], ["N", 0.8333, 1.0, 0.2081], ["N", 0.6667, 0.1667, 0.2081], ["N", 0.8333, 0.5, 0.2081], ["N", 0.0, 0.8333, 0.2081], ["N", 1.0, 0.3333, 0.2081], ["H", 0.3333, 1.0, 0.2273], ["H", 0.1667, 0.1667, 0.2273], ["H", 0.3333, 0.5, 0.2273], ["H", 0.5, 0.8333, 0.2273], ["H", 0.6667, 0.6667, 0.2273], ["H", 0.6667, 0.1667, 0.2273], ["H", 0.8333, 0.5, 0.2273], ["H", 0.0, 0.8333, 0.2273], ["H", 1.0, 0.3333, 0.2273], ["O", 0.8504, 0.2719, 0.8781], ["Al", 0.0678, 0.354, 0.6405], ["N", 0.7841, 0.9377, 0.6696], ["Al", 0.7405, 0.5481, 0.8345], ["N", 0.5385, 0.3123, 0.6674], ["O", 0.7387, 0.303, 0.6347], ["Ba", 0.678, 0.0212, 0.856], ["N", 0.1724, 0.4913, 0.7097], ["O", 0.0897, 0.0501, 0.6797], ["O", 0.1812, 0.3467, 0.965], ["N", 0.3971, 0.6755, 0.5659], ["O", 0.4796, 0.1612, 0.9212], ["Ba", 0.6672, 0.7695, 0.8012], ["O", 0.3268, 0.4726, 0.9209], ["Al", 0.7702, 0.7145, 0.7477], ["O", 0.4856, 0.5298, 0.9652], ["O", 0.1135, 0.4387, 0.8441], ["Ba", 0.1594, 0.1631, 0.5966], ["N", 0.4721, 0.9892, 0.5685], ["Al", 0.858, 0.4258, 0.6575], ["O", 0.5249, 0.0594, 0.7519], ["Ba", 0.3065, 0.7765, 0.7276], ["O", 0.6411, 0.4619, 0.8065], ["O", 0.7766, 0.5578, 0.7496], ["O", 0.1859, 0.8209, 0.9646], ["Ba", 0.5277, 0.3013, 0.754], ["Al", 0.6888, 0.7938, 0.6909], ["O", 0.5145, 0.8818, 0.6117], ["N", 0.6275, 0.5336, 0.8619], ["Ba", 0.0441, 0.8469, 0.6519], ["O", 0.0041, 0.2601, 0.6131], ["O", 0.602, 0.6229, 0.6755], ["Al", 0.5238, 0.1812, 0.9534], ["Ba", 0.9158, 0.5883, 0.7087], ["O", 0.5454, 0.8069, 0.7055], ["O", 0.8996, 0.8375, 0.6099], ["Ba", 0.404, 0.3525, 0.8272], ["Ba", 0.9692, 0.3903, 0.9192], ["N", 0.5068, 0.9437, 0.8066], ["Al", 0.9444, 0.0799, 0.6827], ["O", 0.0155, 1.0, 0.9616], ["Ba", 0.5101, 0.4934, 0.579], ["O", 0.6502, 0.3097, 0.5667], ["O", 0.2485, 0.84, 0.7709], ["Ba", 0.2664, 0.6586, 0.6652], ["O", 0.308, 0.6457, 0.9646], ["Ba", 0.1884, 0.5309, 0.5933], ["Al", 0.1605, 0.6585, 0.9534], ["Al", 0.4021, 0.0082, 0.8264], ["O", 0.1572, 0.8088, 0.6973], ["N", 0.8005, 0.6712, 0.5659], ["Al", 0.5199, 0.8489, 0.5775], ["O", 0.8299, 0.5737, 0.6603], ["O", 0.7897, 0.7768, 0.7161], ["O", 0.2315, 0.8365, 0.6177], ["O", 0.8096, 0.6476, 0.9656], ["O", 0.8871, 0.2254, 0.827], ["O", 0.6719, 0.3424, 0.9658], ["Al", 0.5706, 0.6592, 0.8608], ["Ba", 0.9465, 0.615, 0.7882], ["Ba", 0.0136, 0.7332, 0.8622], ["N", 0.8162, 0.5187, 0.9191], ["Ba", 0.1088, 0.9924, 0.7242], ["Ba", 0.1193, 0.8254, 0.5745], ["N", 0.4668, 0.1407, 0.6119], ["Ba", 0.4529, 0.9073, 0.9245], ["Ba", 0.2799, 0.6836, 0.8126], ["N", 0.0137, 0.9863, 0.5648], ["N", 0.9879, 0.5154, 0.9633], ["Ba", 0.6369, 0.1316, 0.6781], ["O", 0.1544, 0.249, 0.8058], ["N", 0.8627, 0.4812, 0.8401], ["Ba", 0.2968, 0.2975, 0.6735], ["Al", 0.4042, 0.9545, 0.6096], ["N", 0.2222, 0.8734, 0.8346], ["Ba", 0.4522, 0.5452, 0.7204], ["Al", 0.3247, 0.5008, 0.9534], ["Al", 0.6395, 0.5028, 0.6589], ["O", 0.3957, 0.1119, 0.7968], ["N", 0.5961, 0.4753, 0.6237], ["Al", 0.8169, 0.4997, 0.953], ["O", 0.3773, 0.1828, 0.9674], ["N", 0.8538, 0.3549, 0.6889], ["Al", 0.9271, 0.366, 0.8502], ["O", 0.9042, 0.8494, 0.7662], ["O", 0.2517, 0.4533, 0.641], ["Ba", 0.2872, 0.5946, 0.8839], ["O", 0.32, 0.2759, 0.7345], ["Ba", 0.6184, 0.6032, 0.9216], ["N", 0.5601, 0.7702, 0.8845], ["N", 0.546, 0.034, 0.9634], ["Ba", 0.7734, 0.1658, 0.595], ["O", 0.3561, 0.1834, 0.5637], ["O", 0.0207, 0.252, 0.6679], ["Ba", 0.1218, 0.3193, 0.7517], ["Al", 0.5643, 0.2928, 0.6327], ["Ba", 0.6696, 0.7844, 0.6305], ["Al", 0.8468, 0.8483, 0.5775], ["Ba", 0.7173, 0.982, 0.7394], ["O", 0.0054, 0.5357, 0.5658], ["Al", 0.4893, 0.1624, 0.5773], ["Ba", 0.8411, 0.5457, 0.6022], ["O", 0.0588, 0.4415, 0.7901], ["Ba", 0.6432, 0.3274, 0.8847], ["Ba", 0.0005, 0.8051, 0.9352], ["Ba", 0.2298, 0.189, 0.9355], ["Ba", 0.6959, 0.2519, 0.8054], ["Al", 0.0039, 0.3321, 0.698], ["O", 0.5277, 0.1396, 0.8464], ["O", 0.207, 0.3521, 0.5652], ["N", 0.6995, 0.8862, 0.5697], ["O", 0.0246, 0.4907, 0.643], ["Al", 0.0616, 0.3326, 0.8146], ["O", 0.6047, 0.6893, 0.7573], ["O", 0.1777, 0.6744, 0.92], ["N", 0.9476, 0.1577, 0.7155], ["Al", 0.4204, 0.9789, 0.779], ["O", 0.4654, 0.6281, 0.8338], ["O", 0.8567, 0.731, 0.8254], ["Ba", 0.1128, 0.9834, 0.8009]]}, "structure_after_r2scan": {"lattice_angstrom": [[9.567, 5.524, 0.0], [-9.567, 5.524, 0.0], [0.0, 0.0, 53.006]], "sites_fractional": [["Ga", 1.0, 0.5046, 0.5322], ["Ga", 0.168, 0.8323, 0.5186], ["Ga", 0.0043, 0.0, 0.5317], ["Ga", 0.1715, 0.3327, 0.5324], ["Ga", 0.3447, 0.6665, 0.533], ["Ga", 0.331, 0.169, 0.5297], ["Ga", 0.5009, 0.5052, 0.5209], ["Ga", 0.6709, 0.8397, 0.5338], ["Ga", 0.4929, 0.9918, 0.532], ["Ga", 0.6691, 0.3329, 0.532], ["Ga", 0.8256, 0.6614, 0.5324], ["Ga", 0.8341, 0.1641, 0.5235], ["N", 0.1725, 0.6648, 0.5177], ["N", 0.3356, 0.0043, 0.5165], ["N", 0.167, 0.1675, 0.5173], ["N", 0.3297, 0.498, 0.5163], ["N", 0.5046, 0.8361, 0.5178], ["N", 0.5036, 0.3352, 0.5175], ["N", 0.6676, 0.6741, 0.5168], ["N", 0.8368, 0.999, 0.5171], ["N", 0.6637, 0.1636, 0.5184], ["N", 0.8313, 0.4971, 0.5183], ["N", 0.9968, 0.8276, 0.5165], ["N", 0.0027, 0.3362, 0.519], ["Ga", 0.1678, 0.6623, 0.4803], ["Ga", 0.3371, 0.0036, 0.4796], ["Ga", 0.166, 0.1667, 0.4811], ["Ga", 0.3303, 0.4998, 0.48], ["Ga", 0.5013, 0.8336, 0.4817], ["Ga", 0.501, 0.3319, 0.4802], ["Ga", 0.6696, 0.6711, 0.4802], ["Ga", 0.8332, 0.9975, 0.4805], ["Ga", 0.6646, 0.1661, 0.4808], ["Ga", 0.833, 0.5, 0.4817], ["Ga", 0.9958, 0.8326, 0.48], ["Ga", 0.0024, 0.3355, 0.4811], ["N", 0.0, 0.5, 0.4683], ["N", 0.1667, 0.8333, 0.4683], ["N", 0.0, 0.0, 0.4683], ["N", 0.1667, 0.3333, 0.4683], ["N", 0.3333, 0.6667, 0.4683], ["N", 0.3333, 0.1667, 0.4683], ["N", 0.5, 0.5, 0.4683], ["N", 0.6667, 0.8333, 0.4683], ["N", 0.5, 0.0, 0.4683], ["N", 0.6667, 0.3333, 0.4683], ["N", 0.8333, 0.6667, 0.4683], ["N", 0.8333, 0.1667, 0.4683], ["Ga", 0.0, 0.5, 0.4313], ["Ga", 0.1667, 0.8333, 0.4313], ["Ga", 0.0, 0.0, 0.4313], ["Ga", 0.1667, 0.3333, 0.4313], ["Ga", 0.3333, 0.6667, 0.4313], ["Ga", 0.3333, 0.1667, 0.4313], ["Ga", 0.5, 0.5, 0.4313], ["Ga", 0.6667, 0.8333, 0.4313], ["Ga", 0.5, 0.0, 0.4313], ["Ga", 0.6667, 0.3333, 0.4313], ["Ga", 0.8333, 0.6667, 0.4313], ["Ga", 0.8333, 0.1667, 0.4313], ["N", 0.1667, 0.6667, 0.4193], ["N", 0.3333, 1.0, 0.4193], ["N", 0.1667, 0.1667, 0.4193], ["N", 0.3333, 0.5, 0.4193], ["N", 0.5, 0.8333, 0.4193], ["N", 0.5, 0.3333, 0.4193], ["N", 0.6667, 0.6667, 0.4193], ["N", 0.8333, 1.0, 0.4193], ["N", 0.6667, 0.1667, 0.4193], ["N", 0.8333, 0.5, 0.4193], ["N", 0.0, 0.8333, 0.4193], ["N", 1.0, 0.3333, 0.4193], ["Ga", 0.1667, 0.6667, 0.3823], ["Ga", 0.3333, 1.0, 0.3823], ["Ga", 0.1667, 0.1667, 0.3823], ["Ga", 0.3333, 0.5, 0.3823], ["Ga", 0.5, 0.8333, 0.3823], ["Ga", 0.5, 0.3333, 0.3823], ["Ga", 0.6667, 0.6667, 0.3823], ["Ga", 0.8333, 1.0, 0.3823], ["Ga", 0.6667, 0.1667, 0.3823], ["Ga", 0.8333, 0.5, 0.3823], ["Ga", 0.0, 0.8333, 0.3823], ["Ga", 1.0, 0.3333, 0.3823], ["N", 0.0, 0.5, 0.3703], ["N", 0.1667, 0.8333, 0.3703], ["N", 0.0, 0.0, 0.3703], ["N", 0.1667, 0.3333, 0.3703], ["N", 0.3333, 0.6667, 0.3703], ["N", 0.3333, 0.1667, 0.3703], ["N", 0.5, 0.5, 0.3703], ["N", 0.6667, 0.8333, 0.3703], ["N", 0.5, 0.0, 0.3703], ["N", 0.6667, 0.3333, 0.3703], ["N", 0.8333, 0.6667, 0.3703], ["N", 0.8333, 0.1667, 0.3703], ["Ga", 0.0, 0.5, 0.3333], ["Ga", 0.1667, 0.8333, 0.3333], ["Ga", 0.0, 0.0, 0.3333], ["Ga", 0.1667, 0.3333, 0.3333], ["Ga", 0.3333, 0.6667, 0.3333], ["Ga", 0.3333, 0.1667, 0.3333], ["Ga", 0.5, 0.5, 0.3333], ["Ga", 0.6667, 0.8333, 0.3333], ["Ga", 0.5, 0.0, 0.3333], ["Ga", 0.6667, 0.3333, 0.3333], ["Ga", 0.8333, 0.6667, 0.3333], ["Ga", 0.8333, 0.1667, 0.3333], ["N", 0.1667, 0.6667, 0.3213], ["N", 0.3333, 1.0, 0.3213], ["N", 0.1667, 0.1667, 0.3213], ["N", 0.3333, 0.5, 0.3213], ["N", 0.5, 0.8333, 0.3213], ["N", 0.5, 0.3333, 0.3213], ["N", 0.6667, 0.6667, 0.3213], ["N", 0.8333, 1.0, 0.3213], ["N", 0.6667, 0.1667, 0.3213], ["N", 0.8333, 0.5, 0.3213], ["N", 0.0, 0.8333, 0.3213], ["N", 1.0, 0.3333, 0.3213], ["H", 0.3333, 1.0, 0.302], ["H", 0.1667, 0.1667, 0.302], ["H", 0.3333, 0.5, 0.302], ["H", 0.5, 0.8333, 0.302], ["H", 0.6667, 0.6667, 0.302], ["H", 0.6667, 0.1667, 0.302], ["H", 0.8333, 0.5, 0.302], ["H", 0.0, 0.8333, 0.302], ["H", 1.0, 0.3333, 0.302], ["Ga", 0.9953, 0.4995, 0.9986], ["Ga", 0.1691, 0.8344, 0.9988], ["Ga", 0.0048, 0.0002, 0.9961], ["Ga", 0.1643, 0.3306, 0.9999], ["Ga", 0.3278, 0.6632, 0.0005], ["Ga", 0.3357, 0.1677, 0.0014], ["Ga", 0.4961, 0.5, 0.9984], ["Ga", 0.6635, 0.8321, 0.0053], ["Ga", 0.5006, 0.0023, 0.996], ["Ga", 0.6656, 0.3365, 0.0008], ["Ga", 0.8326, 0.6655, 0.9994], ["Ga", 0.8285, 0.1672, 0.0053], ["N", 0.1642, 0.6656, 0.0123], ["N", 0.3344, 0.9984, 0.012], ["N", 0.1647, 0.1646, 0.0117], ["N", 0.3307, 0.4992, 0.0125], ["N", 0.4966, 0.833, 0.0112], ["N", 0.5015, 0.3395, 0.0127], ["N", 0.665, 0.6662, 0.0118], ["N", 0.8342, 0.0001, 0.0109], ["N", 0.6638, 0.1682, 0.0128], ["N", 0.8317, 0.5004, 0.0128], ["N", 0.9999, 0.8337, 0.0109], ["N", 0.998, 0.3324, 0.012], ["Ga", 0.1658, 0.6669, 0.0486], ["Ga", 0.3332, 0.999, 0.0484], ["Ga", 0.1664, 0.1661, 0.0484], ["Ga", 0.3334, 0.4999, 0.0488], ["Ga", 0.4973, 0.8337, 0.0489], ["Ga", 0.5002, 0.3346, 0.049], ["Ga", 0.6663, 0.6641, 0.0491], ["Ga", 0.8358, 0.0004, 0.0494], ["Ga", 0.6643, 0.1668, 0.0494], ["Ga", 0.8334, 0.5, 0.0489], ["Ga", 0.0007, 0.8335, 0.0479], ["Ga", 0.0017, 0.3355, 0.0492], ["N", 0.0, 0.5, 0.0611], ["N", 0.1667, 0.8333, 0.0611], ["N", 0.0, 0.0, 0.0611], ["N", 0.1667, 0.3333, 0.0611], ["N", 0.3333, 0.6667, 0.0611], ["N", 0.3333, 0.1667, 0.0611], ["N", 0.5, 0.5, 0.0611], ["N", 0.6667, 0.8333, 0.0611], ["N", 0.5, 0.0, 0.0611], ["N", 0.6667, 0.3333, 0.0611], ["N", 0.8333, 0.6667, 0.0611], ["N", 0.8333, 0.1667, 0.0611], ["Ga", 0.0, 0.5, 0.098], ["Ga", 0.1667, 0.8333, 0.098], ["Ga", 0.0, 0.0, 0.098], ["Ga", 0.1667, 0.3333, 0.098], ["Ga", 0.3333, 0.6667, 0.098], ["Ga", 0.3333, 0.1667, 0.098], ["Ga", 0.5, 0.5, 0.098], ["Ga", 0.6667, 0.8333, 0.098], ["Ga", 0.5, 0.0, 0.098], ["Ga", 0.6667, 0.3333, 0.098], ["Ga", 0.8333, 0.6667, 0.098], ["Ga", 0.8333, 0.1667, 0.098], ["N", 0.1667, 0.6667, 0.1101], ["N", 0.3333, 1.0, 0.1101], ["N", 0.1667, 0.1667, 0.1101], ["N", 0.3333, 0.5, 0.1101], ["N", 0.5, 0.8333, 0.1101], ["N", 0.5, 0.3333, 0.1101], ["N", 0.6667, 0.6667, 0.1101], ["N", 0.8333, 1.0, 0.1101], ["N", 0.6667, 0.1667, 0.1101], ["N", 0.8333, 0.5, 0.1101], ["N", 0.0, 0.8333, 0.1101], ["N", 1.0, 0.3333, 0.1101], ["Ga", 0.1667, 0.6667, 0.147], ["Ga", 0.3333, 1.0, 0.147], ["Ga", 0.1667, 0.1667, 0.147], ["Ga", 0.3333, 0.5, 0.147], ["Ga", 0.5, 0.8333, 0.147], ["Ga", 0.5, 0.3333, 0.147], ["Ga", 0.6667, 0.6667, 0.147], ["Ga", 0.8333, 1.0, 0.147], ["Ga", 0.6667, 0.1667, 0.147], ["Ga", 0.8333, 0.5, 0.147], ["Ga", 0.0, 0.8333, 0.147], ["Ga", 1.0, 0.3333, 0.147], ["N", 0.0, 0.5, 0.1591], ["N", 0.1667, 0.8333, 0.1591], ["N", 0.0, 0.0, 0.1591], ["N", 0.1667, 0.3333, 0.1591], ["N", 0.3333, 0.6667, 0.1591], ["N", 0.3333, 0.1667, 0.1591], ["N", 0.5, 0.5, 0.1591], ["N", 0.6667, 0.8333, 0.1591], ["N", 0.5, 0.0, 0.1591], ["N", 0.6667, 0.3333, 0.1591], ["N", 0.8333, 0.6667, 0.1591], ["N", 0.8333, 0.1667, 0.1591], ["Ga", 0.0, 0.5, 0.196], ["Ga", 0.1667, 0.8333, 0.196], ["Ga", 0.0, 0.0, 0.196], ["Ga", 0.1667, 0.3333, 0.196], ["Ga", 0.3333, 0.6667, 0.196], ["Ga", 0.3333, 0.1667, 0.196], ["Ga", 0.5, 0.5, 0.196], ["Ga", 0.6667, 0.8333, 0.196], ["Ga", 0.5, 0.0, 0.196], ["Ga", 0.6667, 0.3333, 0.196], ["Ga", 0.8333, 0.6667, 0.196], ["Ga", 0.8333, 0.1667, 0.196], ["N", 0.1667, 0.6667, 0.2081], ["N", 0.3333, 1.0, 0.2081], ["N", 0.1667, 0.1667, 0.2081], ["N", 0.3333, 0.5, 0.2081], ["N", 0.5, 0.8333, 0.2081], ["N", 0.5, 0.3333, 0.2081], ["N", 0.6667, 0.6667, 0.2081], ["N", 0.8333, 1.0, 0.2081], ["N", 0.6667, 0.1667, 0.2081], ["N", 0.8333, 0.5, 0.2081], ["N", 0.0, 0.8333, 0.2081], ["N", 1.0, 0.3333, 0.2081], ["H", 0.3333, 1.0, 0.2273], ["H", 0.1667, 0.1667, 0.2273], ["H", 0.3333, 0.5, 0.2273], ["H", 0.5, 0.8333, 0.2273], ["H", 0.6667, 0.6667, 0.2273], ["H", 0.6667, 0.1667, 0.2273], ["H", 0.8333, 0.5, 0.2273], ["H", 0.0, 0.8333, 0.2273], ["H", 1.0, 0.3333, 0.2273], ["O", 0.8595, 0.2277, 0.8836], ["Al", 0.0498, 0.3319, 0.6424], ["N", 0.7445, 0.915, 0.6716], ["Al", 0.7143, 0.477, 0.8353], ["N", 0.5131, 0.2889, 0.6673], ["O", 0.7233, 0.2864, 0.636], ["Ba", 0.6878, 0.9706, 0.8639], ["N", 0.1558, 0.4541, 0.7119], ["O", 0.0529, 0.0122, 0.6804], ["O", 0.1715, 0.3422, 0.9656], ["N", 0.3874, 0.6657, 0.5665], ["O", 0.457, 0.1667, 0.9222], ["Ba", 0.6365, 0.7444, 0.8052], ["O", 0.2951, 0.4546, 0.921], ["Al", 0.7399, 0.6846, 0.7497], ["O", 0.4748, 0.5212, 0.9646], ["O", 0.0967, 0.3799, 0.8453], ["Ba", 0.1514, 0.1536, 0.5978], ["N", 0.4685, 0.9804, 0.5678], ["Al", 0.8431, 0.4084, 0.6589], ["O", 0.4902, 0.0115, 0.7592], ["Ba", 0.2695, 0.7344, 0.7319], ["O", 0.62, 0.3846, 0.8073], ["O", 0.7068, 0.5094, 0.7491], ["O", 0.1762, 0.8159, 0.9641], ["Ba", 0.4946, 0.2509, 0.7596], ["Al", 0.6522, 0.7648, 0.692], ["O", 0.5094, 0.8726, 0.6114], ["N", 0.5962, 0.4586, 0.862], ["Ba", 0.0324, 0.817, 0.6535], ["O", 0.9927, 0.2465, 0.6137], ["O", 0.5748, 0.5973, 0.676], ["Al", 0.5136, 0.1822, 0.9536], ["Ba", 0.8736, 0.5606, 0.71], ["O", 0.5018, 0.7632, 0.7069], ["O", 0.8885, 0.824, 0.6106], ["Ba", 0.3741, 0.285, 0.829], ["Ba", 0.9855, 0.366, 0.9225], ["N", 0.4811, 0.8755, 0.8109], ["Al", 0.9127, 0.0497, 0.684], ["O", 0.009, 0.9987, 0.9621], ["Ba", 0.4992, 0.4782, 0.58], ["O", 0.6458, 0.2991, 0.5667], ["O", 0.2166, 0.7839, 0.7778], ["Ba", 0.2596, 0.6211, 0.6709], ["O", 0.3008, 0.6419, 0.9648], ["Ba", 0.1805, 0.5189, 0.5955], ["Al", 0.1525, 0.6537, 0.953], ["Al", 0.3862, 0.9326, 0.8349], ["O", 0.1228, 0.7754, 0.7019], ["N", 0.7951, 0.6611, 0.5663], ["Al", 0.5132, 0.8391, 0.5774], ["O", 0.8065, 0.5515, 0.6612], ["O", 0.751, 0.7471, 0.718], ["O", 0.2231, 0.8237, 0.6181], ["O", 0.8096, 0.6397, 0.9652], ["O", 0.868, 0.1567, 0.8321], ["O", 0.667, 0.341, 0.9653], ["Al", 0.5476, 0.5893, 0.8599], ["Ba", 0.8886, 0.5481, 0.7864], ["Ba", 0.9699, 0.6538, 0.8682], ["N", 0.8233, 0.5136, 0.9176], ["Ba", 0.0734, 0.9565, 0.7257], ["Ba", 0.1108, 0.8131, 0.5758], ["N", 0.4589, 0.1264, 0.6115], ["Ba", 0.4201, 0.9059, 0.9231], ["Ba", 0.2368, 0.6126, 0.8141], ["N", 0.0076, 0.9757, 0.5655], ["N", 0.9847, 0.5066, 0.9636], ["Ba", 0.6195, 0.113, 0.6785], ["O", 0.1267, 0.1788, 0.8082], ["N", 0.8329, 0.4084, 0.8441], ["Ba", 0.2671, 0.2629, 0.6778], ["Al", 0.3957, 0.9412, 0.6107], ["N", 0.2116, 0.7936, 0.8452], ["Ba", 0.4421, 0.5115, 0.7242], ["Al", 0.3144, 0.4955, 0.9532], ["Al", 0.6136, 0.4794, 0.6592], ["O", 0.3649, 0.042, 0.807], ["N", 0.5838, 0.4589, 0.6235], ["Al", 0.8181, 0.493, 0.9515], ["O", 0.3699, 0.1849, 0.968], ["N", 0.8362, 0.3364, 0.6903], ["Al", 0.9148, 0.3073, 0.8536], ["O", 0.8945, 0.7897, 0.7669], ["O", 0.2331, 0.4243, 0.6436], ["Ba", 0.2836, 0.5939, 0.8806], ["O", 0.2985, 0.2377, 0.7362], ["Ba", 0.5893, 0.5444, 0.9185], ["N", 0.5568, 0.7093, 0.8838], ["N", 0.5345, 0.0322, 0.9621], ["Ba", 0.7556, 0.143, 0.5983], ["O", 0.3536, 0.178, 0.5638], ["O", 0.9938, 0.2236, 0.6692], ["Ba", 0.0955, 0.2751, 0.7528], ["Al", 0.5477, 0.2752, 0.6331], ["Ba", 0.6564, 0.7646, 0.6313], ["Al", 0.8392, 0.8378, 0.5782], ["Ba", 0.6767, 0.9476, 0.7398], ["O", 0.008, 0.5339, 0.5659], ["Al", 0.4835, 0.1508, 0.5772], ["Ba", 0.8293, 0.5272, 0.6028], ["O", 0.014, 0.3623, 0.7925], ["Ba", 0.6446, 0.2827, 0.8864], ["Ba", 0.985, 0.8012, 0.9341], ["Ba", 0.221, 0.1841, 0.9348], ["Ba", 0.6717, 0.1766, 0.81], ["Al", 0.9798, 0.304, 0.7], ["O", 0.5203, 0.0588, 0.8547], ["O", 0.2017, 0.3434, 0.5658], ["N", 0.694, 0.8783, 0.5696], ["O", 0.0093, 0.4714, 0.6445], ["Al", 0.0348, 0.2631, 0.8168], ["O", 0.5898, 0.6876, 0.7609], ["O", 0.1754, 0.6709, 0.9202], ["N", 0.9201, 0.1271, 0.7167], ["Al", 0.3897, 0.9208, 0.7862], ["O", 0.4371, 0.5619, 0.8342], ["O", 0.8297, 0.6587, 0.8262], ["Ba", 0.0859, 0.907, 0.8061]]}, "definitions": "The barrier for holes is the channel's valence edge less the insulator's, and that for electrons is the insulator's conduction edge less the channel's. By our own rule, the glass's valence edge passes over one filled level for every 20 anions, which in oxides usually puts it 0.2 to 0.7 eV under the highest, and with nitrogen can put it further. Its conduction edge passes over up to as many empty levels that are spread over fewer than ten atoms.", "run_times": ["r²SCAN and HSE06 on the channel's crystal (4 atoms): 11 s on 16 vCPUs (Intel Xeon).", "melt, quench and vibrations of the glass with PET-MAD, 6 runs (102 atoms): 1,482 to 1,594 s each on 4 vCPUs (AMD EPYC).", "r²SCAN relaxation of the glass in the DFT code, 6 runs (102 atoms): 341 to 949 s each on 16 vCPUs (Intel Xeon).", "levels of the glass in the DFT code, once with HSE06 and twice with dielectric-dependent PBE0, 6 runs (102 atoms): 366 to 526 s each on 16 vCPUs (Intel Xeon).", "melt and quench of the insulator on the channel with PET-MAD, 10 runs (288 atoms): 949 to 1,962 s each on 16 vCPUs (AMD EPYC, Intel Xeon).", "r²SCAN relaxation of the stack in the DFT code, 10 runs (378 atoms): 636 to 1,596 s each on 16 vCPUs (Intel Xeon)."]}